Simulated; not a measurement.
{"material": "PtSeS on PtSe₂", "family": "stacked monolayers of transition-metal dichalcogenides", "design": {"first": "PtSe2", "second": "PtSeS"}, "what": "The band offsets of one monolayer on another. The barrier for an electron is the second sheet's conduction edge less the first's, and for a hole the first's valence edge less the second's. Where a sheet's two faces are of different elements, the one named last faces the other sheet. A polar sheet's free structure may be given either way up. No sheet's stability was tested. Structures are Cartesian, in Å.", "method": "Each free sheet is relaxed in r²SCAN+rVV10 within its structure type, after a rough relaxation in PBEsol. Its band edges against the vacuum are HSE06's, with r²SCAN's shift by spin–orbit coupling. A slightly strained common cell, relaxed in r²SCAN+rVV10, adds the dipole that joining makes. It stands for a twisted or incommensurate stack, on which the spacing and binding depend. The sheets' mixing of states and screening of each other are left out, as are excitons, and an alloy is one ordered cell. All is in VASP, without spin polarisation.", "check_against_measurements": {"summary": "Five measured barriers for electrons, all between dichalcogenides of Mo, W or Pt, were missed by 0.07 eV on average, and the difference between two that share a sheet by 0.13 eV, against 0.29 for predicting no change. Three are differences of excitons' energies that neglect their binding, so are probably too small (Baranowski 2017, Catanzaro 2023, Zhao 2024), one is converted from a valence offset (Li 2021, with Goryca 2019's gaps), and the only one from tunnelling spectra was missed by 0.26 eV (Zhang 2025). No polar sheet, no sheet of Zr, Hf or Pd, and no gap or binding energy was checked.", "properties": {"barrier for electrons": {"bar": "missed, with only five measured junctions and four independent changes, where it asks for six of each (their error in a change was 0.13 eV, against 0.29 for predicting none)", "least_change_taken_as_resolved": "0.3 eV"}}, "failed": {"barrier for holes": "an error in a change of 1.12 eV, against a bar of 0.35 and 1.07 for predicting no change, mostly through three doubtful measurements among nine"}}, "first": {"name": "PtSe2", "formula": "PtSe2", "structure_type": "octahedra, like CdI₂", "edges_against_the_facing_vacuum_eV": {"r2SCAN": {"valence": -5.928, "conduction": -4.34}, "HSE06": {"valence": -6.099, "conduction": -4.167}, "HSE06_with_spin_orbit_shift": {"valence": -5.895, "conduction": -4.154}}, "edges_in_this_cell's_zone": ["Γ", "0.49 Å⁻¹ from Γ"], "gap_eV": 1.741, "least_direct_gap_eV": 2.075, "vacuum_rise_from_far_to_facing_side_eV": 0.0, "before_relaxing": {"symbols": ["Se", "Pt", "Se"], "cell": [[3.6608, 0.0, 0.0], [-1.8304, 3.170346, 0.0], [0.0, 0.0, 16.888908]], "positions": [[-0.0, 2.113564, 7.0], [0.0, 0.0, 8.444454], [1.8304, 1.056782, 9.888908]]}, "relaxed": {"symbols": ["Se", "Pt", "Se"], "cell": [[3.688999, 0.0, 0.0], [-1.844499, 3.194767, 0.0], [0.0, 0.0, 16.65252]], "positions": [[-0.0, 2.129845, 7.0], [-0.0, 0.0, 8.32626], [1.844499, 1.064922, 9.65252]]}}, "second": {"name": "PtSeS", "formula": "PtSeS", "structure_type": "octahedra, like CdI₂", "edges_against_the_facing_vacuum_eV": {"r2SCAN": {"valence": -6.623, "conduction": -4.838}, "HSE06": {"valence": -6.923, "conduction": -4.655}, "HSE06_with_spin_orbit_shift": {"valence": -6.786, "conduction": -4.675}}, "edges_in_this_cell's_zone": ["Γ", "0.45 Å⁻¹ from Γ"], "gap_eV": 2.111, "least_direct_gap_eV": 2.29, "vacuum_rise_from_far_to_facing_side_eV": 0.744, "before_relaxing": {"symbols": ["S", "Pt", "Se"], "cell": [[3.4463, 0.0, 0.0], [-1.72315, 2.984583, 0.0], [0.0, 0.0, 16.970596]], "positions": [[-0.0, 1.989722, 7.0], [0.0, 0.0, 8.359818], [1.72315, 0.994861, 9.970596]]}, "relaxed": {"symbols": ["S", "Pt", "Se"], "cell": [[3.606292, 0.0, 0.0], [-1.803146, 3.12314, 0.0], [0.0, 0.0, 16.576884]], "positions": [[-0.0, 2.082093, 7.0], [-0.0, 0.0, 8.224162], [1.803146, 1.041047, 9.576884]]}}, "alignment": "type II, with electrons in PtSeS and holes in PtSe₂, 1.38 eV apart", "barriers_from_first_into_second_eV": {"electron": -0.366, "hole": 0.736}, "stack": {"principal_strains": [[-0.0111, -0.0111], [0.0115, 0.0115]], "spacing_A": 3.33, "rigid_binding_meV_per_A2": 15.22, "rise_of_second_sheet_by_the_dipole_eV": 0.155, "before_relaxing": {"symbols": ["Se", "Pt", "Se", "Se", "Pt", "Se", "Se", "Pt", "Se", "Se", "Pt", "Se", "Se", "Pt", "Se", "Se", "Pt", "Se", "Se", "Pt", "Se", "S", "Pt", "Se", "S", "Pt", "Se", "S", "Pt", "Se", "S", "Pt", "Se", "S", "Pt", "Se", "S", "Pt", "Se", "S", "Pt", "Se"], "cell": [[9.651383, 0.0, 0.0], [-4.825693, 8.358342, 0.0], [0.0, 0.0, 22.568404]], "positions": [[4.136307, 0.796032, 7.0], [6.20446, 1.194049, 8.32626], [4.825692, 2.786114, 9.65252], [3.446922, 4.378179, 7.0], [5.515075, 4.776196, 8.32626], [4.136307, 6.36826, 9.65252], [0.689384, 1.990081, 7.0], [2.757538, 2.388098, 8.32626], [1.378769, 3.980162, 9.65252], [2.757537, 7.960326, 7.0], [0.0, 0.0, 8.32626], [8.272614, 1.592065, 9.65252], [-1e-06, 5.572228, 7.0], [2.068153, 5.970245, 8.32626], [0.689384, 7.562309, 9.65252], [6.893844, 3.18413, 7.0], [-0.689385, 3.582147, 8.32626], [-2.068154, 5.174211, 9.65252], [-3.446924, 6.766277, 7.0], [-1.37877, 7.164294, 8.32626], [2.068154, 0.398016, 9.65252], [5.825076, 0.966033, 12.99152], [7.203845, 2.558098, 14.215682], [5.135691, 2.956114, 15.568404], [3.067538, 3.354131, 12.99152], [4.446306, 4.946196, 14.215682], [2.378153, 5.344212, 15.568404], [-2.447539, 8.130326, 12.99152], [3.756922, 1.364049, 14.215682], [1.688769, 1.762065, 15.568404], [0.309999, 5.742229, 12.99152], [1.688768, 7.334294, 14.215682], [-0.379386, 7.73231, 15.568404], [-0.379385, 2.160082, 12.99152], [0.999384, 3.752147, 14.215682], [-1.06877, 4.150163, 15.568404], [3.756922, 6.936277, 12.99152], [0.31, 0.17, 14.215682], [7.893229, 0.568016, 15.568404], [6.51446, 4.54818, 12.99152], [-1.758154, 6.140245, 14.215682], [5.825075, 6.538261, 15.568404]]}, "relaxed": {"symbols": ["Se", "Pt", "Se", "Se", "Pt", "Se", "Se", "Pt", "Se", "Se", "Pt", "Se", "Se", "Pt", "Se", "Se", "Pt", "Se", "Se", "Pt", "Se", "S", "Pt", "Se", "S", "Pt", "Se", "S", "Pt", "Se", "S", "Pt", "Se", "S", "Pt", "Se", "S", "Pt", "Se", "S", "Pt", "Se"], "cell": [[9.651383, 0.0, 0.0], [-4.825693, 8.358342, 0.0], [0.0, 0.0, 22.565522]], "positions": [[4.135335, 0.796643, 7.0], [6.203805, 1.193863, 8.351834], [4.827725, 2.785405, 9.706216], [3.447387, 4.379871, 7.001248], [5.515788, 4.77559, 8.351421], [4.140995, 6.360858, 9.692015], [0.689706, 1.990038, 7.001679], [2.75716, 2.389643, 8.352023], [1.377362, 3.979628, 9.706954], [2.756362, 7.959891, 7.000863], [-0.00078, 0.000559, 8.349947], [8.264035, 1.589184, 9.699784], [-0.000784, 5.571972, 7.003916], [2.066726, 5.969644, 8.353629], [0.689344, 7.5639, 9.705971], [6.895123, 3.183019, 7.000134], [-0.688928, 3.582805, 8.353788], [-2.063689, 5.177011, 9.702028], [-3.447, 6.766446, 7.001432], [-1.377743, 7.164021, 8.352654], [2.066081, 0.405737, 9.692226], [5.826784, 0.966607, 13.025176], [7.202553, 2.558567, 14.232404], [5.136379, 2.956706, 15.562878], [3.066181, 3.354193, 13.027301], [4.446444, 4.944728, 14.234214], [2.377323, 5.345952, 15.565522], [-2.442863, 8.122536, 13.03952], [3.75839, 1.364149, 14.233084], [1.689969, 1.762836, 15.564341], [0.309768, 5.739567, 13.024915], [1.688359, 7.335263, 14.235037], [-0.381867, 7.732119, 15.563744], [-0.372378, 2.164914, 13.030831], [1.000063, 3.752097, 14.23476], [-1.068032, 4.147703, 15.564771], [3.75164, 6.941444, 13.039538], [0.309958, 0.17054, 14.234125], [7.893034, 0.567823, 15.563392], [6.510435, 4.546101, 13.031229], [-1.757693, 6.13925, 14.234904], [5.825349, 6.538024, 15.563365]]}}, "run_times": ["r²SCAN+rVV10 relaxation of a free sheet in VASP, on 9×9 k-points, 2 runs (3 atoms): 258 to 334 s each on 16 vCPUs (Intel Xeon).", "r²SCAN and HSE06 bands of a free sheet in VASP, on 12×12 k-points (3 atoms): 101 s on 16 vCPUs (AMD EPYC).", "r²SCAN bands of a free sheet with spin–orbit coupling in VASP, on 24×24 k-points (3 atoms): 111 s on 16 vCPUs (AMD EPYC).", "r²SCAN and HSE06 bands of a free sheet in VASP, on 18×18 k-points (3 atoms): 274 s on 16 vCPUs (AMD EPYC).", "r²SCAN bands of a free sheet with spin–orbit coupling in VASP, on 36×36 k-points (3 atoms): 374 s on 16 vCPUs (Intel Xeon).", "r²SCAN+rVV10 search for the stack's spacing in VASP, on 3×3 k-points (42 atoms): 464 s on 16 vCPUs (Intel Xeon).", "r²SCAN+rVV10 relaxation of the stack in VASP, on 3×3 k-points (42 atoms): 991 s on 16 vCPUs (AMD EPYC).", "r²SCAN+rVV10 energy and dipole of the stack in VASP, on 3×3 k-points (42 atoms): 367 s on 16 vCPUs (AMD EPYC).", "r²SCAN+rVV10 energy and dipole of the stack's lower sheet in VASP, on 3×3 k-points (21 atoms): 279 s on 16 vCPUs (AMD EPYC).", "r²SCAN+rVV10 energy and dipole of the stack's upper sheet in VASP, on 3×3 k-points (21 atoms): 239 s on 16 vCPUs (Intel Xeon)."]}